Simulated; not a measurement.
{"formula": "Na3Ag2Sn4", "space_group": "C2/m", "property": "relaxed structure and formation energy", "method": {"name": "r²SCAN", "program": "dft", "known_error": "On alloys and other crystals with few anions or none in our tests, it missed measured formation enthalpies by 0.05 eV per atom and volumes by 1.5% on average. Its competing phases and elements may have used any of our builds. Put on one zero, their energies agreed within 0.13 meV per atom in nine of ten, but about one magnetic run in fifty ended in another state."}, "notes": ["A learned potential took the relaxation's first steps, and DFT finished it. No distortion of lower symmetry was looked for, except any that an order of spins or orbitals brings, so the crystal may be unstable against one.", "The values with spin–orbit coupling rest on a further run, with no atom moved. All the others leave it out.", "The hull is built from a list of measured and predicted phases of these elements, in the same method. Most of those were relaxed by a learned potential and then loosely by DFT, which in a few left the potential's cell as it was.", "In our tests the cohesive energies of 22 transition metals missed by 0.4 eV per atom on average, and a compound carries its elements' errors in proportion.", "The states at the Fermi level are averaged over about 0.1 eV.", "A label such as Na1 counts that element's sites, in the structure's order.", "The formation energy is relative to bcc Na, fcc Ag and grey Sn.", "Our list of phases has no other structure of this formula, so none was compared.", "r²SCAN puts grey tin, the reference for Sn, about 0.1 eV per atom too far below white tin, the metal (against the real difference in Mehl et al., arXiv:2010.07168). So a metal's formation energy can be about 0.1 eV too high for each Sn atom, as our fit to measured intermetallics also finds, with a wide scatter. That changes its energy above the hull only where elemental Sn is a competing phase."], "structure": {"cell": {"a": 11.172, "b": 4.762, "c": 9.368, "beta": 114.63}, "sites": [["Na", "2a", 0, 0, 0], ["Na", "4i", 0.3188, 0, 0.3744], ["Ag", "4i", 0.4098, 0, 0.7385], ["Sn", "4i", 0.0165, 0, 0.3533], ["Sn", "4i", 0.2535, 0, 0.9048]], "relaxed_in": "r²SCAN", "before_relaxation": {"source": "a calculated one from the Alexandria database", "space_group": "C2/m", "cell": {"a": 11.154, "b": 4.847, "c": 9.475, "beta": 114.56}, "sites": [["Na", "2a", 0, 0, 0], ["Na", "4i", 0.3183, 0, 0.3744], ["Ag", "4i", 0.4143, 0, 0.7397], ["Sn", "4i", 0.0154, 0, 0.3522], ["Sn", "4i", 0.2562, 0, 0.9072]]}}, "values": {"formation_energy_eV_per_atom": -0.205, "energy_above_hull_meV_per_atom": 4, "cohesive_energy_eV_per_atom": 2.65, "band_gap_eV": 0.0, "states_at_fermi_level_per_eV_per_atom": 0.18, "unenhanced_sommerfeld_coefficient_mJ_per_K2_per_mol_of_atoms": 0.42, "density_g_per_cm3": 5.57, "volume_Å3_per_atom": 25.17, "magnetic_order": "none", "formation_energy_with_spin_orbit_eV_per_atom": -0.205, "band_gap_with_spin_orbit_eV": 0.0, "states_at_fermi_level_with_spin_orbit_per_eV_per_atom": 0.18, "dimensions_of_bonding": 3, "is_polar": false, "nearest_neighbours_Å": {"Ag–Sn": 2.77, "Na–Ag": 3.13, "Na–Sn": 3.24}, "neighbours": {"Na1": "8 Sn (2 at 3.24, 2 at 3.30 and 4 at 3.46 Å), 4 Ag at 3.26 Å and 2 Na at 3.82 Å", "Na2": "4 Ag (1 at 3.13, 2 at 3.33 and 1 at 3.60 Å), 7 Sn at 3.30 to 3.41 Å and 2 Na at 3.74 and 3.82 Å", "Ag": "3 Sn (2 at 2.77 and 1 at 2.78 Å) and 6 Na at 3.13 to 3.60 Å", "Sn1": "2 Ag at 2.77 Å, 2 Sn at 2.92 and 2.98 Å and 6 Na at 3.24 to 3.41 Å", "Sn2": "1 Ag at 2.78 Å, 3 Sn (1 at 2.98 and 2 at 2.99 Å) and 5 Na (1 at 3.30, 2 at 3.38 and 2 at 3.46 Å) [1 more Na at 4.15 Å]"}, "lowest_mixture_of_other_formulas": [{"formula": "Na2AgSn3", "space_group": "P6_3/mmc", "share_of_atoms": 0.833, "formation_energy_eV_per_atom": -0.223, "structure_is_by_analogy": true}, {"formula": "Na2Ag3Sn", "space_group": "R-3m", "share_of_atoms": 0.167, "formation_energy_eV_per_atom": -0.137, "structure_is_from": "Alexandria"}], "energy_above_that_mixture_meV_per_atom": 4}, "notes_on_the_results": {"notes": ["The relaxed crystal is itself among the listed phases, one from Alexandria.", "No moments survive from a start with parallel spins."]}, "run_times": {"relaxation_and_ground_state": ["The learned potential PET-MAD, first guess at the structure, which DFT may not use (9 atoms): 11 s on 4 vCPUs (Intel Xeon).", "r²SCAN single point, 2 runs (9 atoms): 13 s (144 k-points, light settings) and 15 s (50 k-points, spin-polarised) on 4 vCPUs (Intel Xeon).", "r²SCAN single point, 2 runs (9 atoms): 8 s (144 k-points, spin-polarised, light settings) and 12 s (480 k-points) on 16 vCPUs (Intel Xeon).", "r²SCAN relaxation (9 atoms, 192 k-points, 5 steps): 15 s on 16 vCPUs (Intel Xeon).", "r²SCAN single point with band energies (9 atoms, 192 k-points, bands at 298 k-points): 23 s on 16 vCPUs (Intel Xeon).", "r²SCAN single point with density of states (9 atoms, 98 k-points, 784-point k-mesh for the density of states): 8 s on 16 vCPUs (Intel Xeon).", "r²SCAN+SOC single point with density of states (9 atoms, 98 k-points, 784-point k-mesh for the density of states): 72 s on 16 vCPUs (Intel Xeon).", "Together these used 39 vCPU-minutes."]}}